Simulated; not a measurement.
{"formula": "CaLa2N", "space_group": "R3m", "property": "a calculation that gave no result", "of": {"calculation": "magnetocrystalline anisotropy", "settings": {"functional": "r2SCAN", "self-consistent": false}}, "method": {"name": "magnetocrystalline anisotropy, for the crystal as relaxed in r²SCAN+rVV10", "program": "dft"}, "notes": ["The remaining notes are on the crystal's structure and ground state.", "r²SCAN+rVV10 can give a metal moments that are too large, or that the real one lacks, and can choose the wrong order."], "structure": {"cell": {"a": 3.759, "c": 29.294}, "sites": [["Ca", "3a", 0, 0, 0], ["La", "3a", 0, 0, 0.2152], ["La", "3a", 0, 0, 0.4526], ["N", "3a", 0, 0, 0.8337]], "relaxed_in": "r²SCAN+rVV10", "starting_structure": "a calculated one from the Alexandria database"}, "ground_state": {"method": "r²SCAN+rVV10", "program": "dft", "energy_above_hull_meV_per_atom": 40, "magnetic_order": "ferromagnetic"}, "notes_on_the_results": {"notes": ["The anisotropy is not settled, since the spins' response to spin–orbit coupling could not be solved."]}, "run_times": {"this_calculation": ["r²SCAN single point with force-theorem magnetic anisotropy, stopped by an error (4 atoms, 432 k-points, spin-polarised): 74 s on 16 vCPUs (Intel Xeon)."]}}